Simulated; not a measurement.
{"formula": "Ag2Au6Sn", "space_group": "C2/m", "property": "relaxed structure and formation energy", "method": {"name": "r²SCAN", "program": "dft", "known_error": "On alloys and other crystals with few anions or none in our tests, it missed measured formation enthalpies by 0.05 eV per atom and volumes by 1.5% on average. Its competing phases and elements may have used any of our builds. Put on one zero, their energies agreed within 0.13 meV per atom in nine of ten, but about one magnetic run in fifty ended in another state."}, "notes": ["A learned potential took the relaxation's first steps, and DFT finished it. No distortion of lower symmetry was looked for, except any that an order of spins or orbitals brings, so the crystal may be unstable against one.", "The values with spin–orbit coupling rest on a further run, with no atom moved. All the others leave it out.", "The hull is built from a list of measured and predicted phases of these elements, in the same method. Most of those were relaxed by a learned potential and then loosely by DFT, which in a few left the potential's cell as it was.", "In our tests the cohesive energies of 22 transition metals missed by 0.4 eV per atom on average, and a compound carries its elements' errors in proportion.", "The states at the Fermi level are averaged over about 0.1 eV.", "A label such as Au1 counts that element's sites, in the structure's order.", "The formation energy is relative to fcc Ag, fcc Au and grey Sn.", "r²SCAN puts grey tin, the reference for Sn, about 0.1 eV per atom too far below white tin, the metal (against the real difference in Mehl et al., arXiv:2010.07168). So a metal's formation energy can be about 0.1 eV too high for each Sn atom, as our fit to measured intermetallics also finds, with a wide scatter. That changes its energy above the hull only where elemental Sn is a competing phase."], "structure": {"cell": {"a": 5.002, "b": 15.079, "c": 4.994, "beta": 119.03}, "sites": [["Ag", "4g", 0, 0.1692, 0], ["Au", "4i", 0.3319, 0, 0.1663], ["Au", "8j", 0.1659, 0.3316, 0.3338], ["Sn", "2c", 0, 0, 0.5]], "relaxed_in": "r²SCAN", "before_relaxation": {"source": "a calculated one from the Alexandria database", "space_group": "C2/m", "cell": {"a": 5.054, "b": 15.132, "c": 5.056, "beta": 118.76}, "sites": [["Ag", "4g", 0, 0.1685, 0], ["Au", "4i", 0.3328, 0, 0.1668], ["Au", "8j", 0.1666, 0.3318, 0.3351], ["Sn", "2c", 0, 0, 0.5]]}}, "values": {"formation_energy_eV_per_atom": -0.023, "energy_above_hull_meV_per_atom": 54, "cohesive_energy_eV_per_atom": 3.31, "band_gap_eV": 0.0, "states_at_fermi_level_per_eV_per_atom": 0.23, "unenhanced_sommerfeld_coefficient_mJ_per_K2_per_mol_of_atoms": 0.55, "density_g_per_cm3": 15.29, "volume_Å3_per_atom": 18.3, "magnetic_order": "none", "formation_energy_with_spin_orbit_eV_per_atom": -0.016, "band_gap_with_spin_orbit_eV": 0.0, "states_at_fermi_level_with_spin_orbit_per_eV_per_atom": 0.24, "dimensions_of_bonding": 3, "is_polar": false, "nearest_neighbours_Å": {"Ag–Au": 2.85, "Au–Sn": 2.87}, "neighbours": {"Ag": "10 Au at 2.85 to 2.93 Å", "Au1": "3 Sn (1 at 2.87, 1 at 2.91 and 1 at 2.92 Å), 5 Au at 2.88 to 2.93 Å and 2 Ag at 2.93 Å", "Au2": "4 Ag (1 at 2.85, 1 at 2.88 and 2 at 2.91 Å), 5 Au (2 at 2.86, 2 at 2.92 and 1 at 2.93 Å) and 1 Sn at 2.93 Å", "Sn": "10 Au at 2.87 to 2.93 Å"}, "shortest_distances_of_other_pairs_Å": {"Ag–Ag": 3.49, "Ag–Sn": 3.57}, "lowest_mixture_of_other_formulas": [{"formula": "AgAu3", "space_group": "Pm-3m", "share_of_atoms": 0.593, "formation_energy_eV_per_atom": -0.06, "structure_is_from": "the Materials Project"}, {"formula": "AuSn", "space_group": "P6_3/mmc", "share_of_atoms": 0.222, "formation_energy_eV_per_atom": -0.13, "structure_is_from": "the Materials Project"}, {"formula": "Ag2Au3", "space_group": "P4/m", "share_of_atoms": 0.185, "formation_energy_eV_per_atom": -0.071, "structure_is_from": "OQMD"}], "energy_above_that_mixture_meV_per_atom": 54}, "notes_on_the_results": {"notes": ["Another structure of this formula, one from Alexandria in space group C2/m too but with its atoms arranged differently, lies 9 meV per atom below the crystal. That structure has a formation energy of −0.032 eV per atom and 18.1 Å³ per atom, and is listed with 9 atoms in its primitive cell. On its own mesh of k-points, that structure's gap is zero in r²SCAN.", "No lower state came from starting with parallel spins."]}, "run_times": {"relaxation_and_ground_state": ["The learned potential PET-MAD, first guess at the structure, which DFT may not use (9 atoms): 12 s on 4 vCPUs (Intel Xeon).", "r²SCAN single point, 4 runs (9 atoms): from 15 s (192 k-points, light settings) to 26 s (192 k-points, spin-polarised, light settings) on 4 vCPUs (Intel Xeon), summing to 90 s.", "r²SCAN single point (9 atoms, 600 k-points): 10 s on 16 vCPUs (Intel Xeon).", "r²SCAN relaxation, 2 runs (9 atoms): 20 s (240 k-points, 6 steps) and 50 s (600 k-points, 4 steps) on 16 vCPUs (Intel Xeon).", "r²SCAN single point with band energies (9 atoms, 320 k-points, bands at 473 k-points): 32 s on 16 vCPUs (Intel Xeon).", "r²SCAN single point with density of states (9 atoms, 120 k-points, 960-point k-mesh for the density of states): 12 s on 16 vCPUs (Intel Xeon).", "r²SCAN+SOC single point with density of states (9 atoms, 120 k-points, 960-point k-mesh for the density of states): 38 s on 16 vCPUs (Intel Xeon).", "Together these used 50 vCPU-minutes."]}}